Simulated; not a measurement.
{"formula": "CaPdSeO6", "space_group": "P312", "property": "dielectric response", "method": {"name": "r²SCAN perturbation theory, at 0 K", "program": "dft", "known_error": "In our tests against measurements, in r²SCAN, electronic permittivities under 5, in transition metals' compounds, were typically 10% off (4 crystals), and static ones under 20 were 4% off (85, mostly measured at room temperature)."}, "notes": ["The indices and the reflectance, at normal incidence, hold well below the gap and above the vibrations, and the polarisability is by Clausius and Mossotti's relation. A single permittivity is a mean over directions, and the single index and the reflectance follow from the mean electronic permittivity. The principal indices are listed lowest first, and the birefringence is their spread.", "Tensors have x along a and y in the plane of a and b, and a Born tensor is that of the atom at its site's listed position, with a row for each direction of the field.", "The listed frequencies are harmonic, at Γ and transverse, with each degenerate set given once. Stability away from Γ wasn't calculated.", "The static permittivity is for a cell that keeps its shape, so it leaves out any part from a piezoelectric strain.", "The remaining notes are on the crystal's structure and ground state.", "In our tests on compounds of Rh, Ir, Pd, Pt or Au with oxygen or a halogen, the gap in r²SCAN was typically 30 to 50% narrower than HSE06's, which may itself be too wide."], "caution": "Some of these results are doubtful; see the notes after them.", "structure": {"cell": {"a": 4.998, "c": 5.026}, "sites": [["Ca", "1a", 0, 0, 0], ["Pd", "1d", "1/3", "2/3", 0.5], ["Se", "1f", "2/3", "1/3", 0.5], ["O", "6l", 0.3812, 0.0272, 0.7058]], "relaxed_in": "r²SCAN", "starting_structure": "a calculated one from the Alexandria database"}, "values": {"static_permittivity": 10.4, "electronic_permittivity": 4.93, "ionic_permittivity": 5.46, "refractive_index": 2.22, "principal_refractive_indices": [1.815, 2.399, 2.399], "birefringence": 0.584, "reflectance_below_the_gap": 0.144, "electronic_polarisability_Å3_per_formula_unit": 14.7, "static_permittivity_tensor": [[12.0, 0, 0], [0, 12.0, 0], [0, 0, 7.21]], "electronic_permittivity_tensor": [[5.76, 0, 0], [0, 5.76, 0], [0, 0, 3.29]], "born_charges_e": [{"site": "Ca", "mean": 2.85, "tensor": [[2.55, 0, 0], [0, 2.55, 0], [0, 0, 3.46]]}, {"site": "Pd", "mean": 2.63, "tensor": [[3.32, 0, 0], [0, 3.32, 0], [0, 0, 1.26]]}, {"site": "Se", "mean": 4.57, "tensor": [[5.77, 0, 0], [0, 5.77, 0], [0, 0, 2.18]]}, {"site": "O", "mean": -1.68, "tensor": [[-1.42, 0.56, 0.47], [-0.06, -2.46, -0.14], [0.51, -0.01, -1.15]]}], "infrared_active_frequencies_cm-1": [193, 194, 228, 257, 298, 362, 393, 510, 559, 563, 599, 649, 687], "permittivity_that_each_adds": [1.41, 0.83, 0.03, 0.08, 0.19, 0.14, 0.57, 1.62, 0.22, 0.08, 0.11, 0.17, 0.0], "other_optical_frequencies_cm-1": [382, 603, 699], "highest_polar_longitudinal_frequency_cm-1": 710}, "ground_state": {"method": "r²SCAN", "program": "dft", "energy_above_hull_meV_per_atom": 60, "magnetic_order": "none"}, "notes_on_the_results": {"notes": ["The k-mesh may be coarse for the vibrations. It wasn't refined further, since a small error in their forces would change the static permittivity by under 4%.", "Of the 5.46 that the ions add to the mean permittivity, 1.62 comes from the vibration at 510 cm⁻¹ (kinetic energy 85% O and 11% Pd), 1.41 from that at 193 cm⁻¹ (86% Ca) and 0.83 from that at 194 cm⁻¹ (54% Ca and 43% O). The polar vibrations' mean frequency, weighted by what each adds and taken over inverse squares, is 267 cm⁻¹.", "The lowest optical vibration's kinetic energy is 86% Ca, and the highest one's 100% O."]}, "run_times": {"this_property": ["r²SCAN DFPT Γ-point phonons, permittivity and Born charges with their ground state (9 atoms, 150 k-points, further k-points of its own for the field's response): 22 s on 16 vCPUs (AMD EPYC)."]}}